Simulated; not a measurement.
{"formula": "CoIr3", "space_group": "C2/m", "property": "relaxed structure and formation energy", "method": {"name": "r²SCAN", "program": "dft", "known_error": "On magnetic metals in our tests, it missed measured formation enthalpies by 0.08 eV per atom and volumes by 2% on average. Its competing phases and elements may have used one too. Put on one zero, their energies agreed within 0.13 meV per atom in nine of ten, but about one magnetic run in fifty ended in another state."}, "notes": ["A learned potential took the relaxation's first steps, and DFT finished it. No distortion of lower symmetry was looked for, except any that an order of spins or orbitals brings, so the crystal may be unstable against one.", "The values with spin–orbit coupling rest on a further run, with no atom moved and the spins started along c. All the others leave it out.", "The hull is built from a list of measured and predicted phases of these elements, in the same method. Most of those were relaxed by a learned potential and then loosely by DFT, which in a few left the potential's cell as it was.", "In our tests the cohesive energies of 22 transition metals missed by 0.4 eV per atom on average, and a compound carries its elements' errors in proportion.", "The states at the Fermi level are averaged over about 0.1 eV.", "A label such as Ir1 counts that element's sites, in the structure's order.", "The formation energy is relative to ferromagnetic fcc Co (lower in r²SCAN than its usual form) and fcc Ir.", "r²SCAN puts the magnetic metals Cr, Fe and Co too low in energy beside many of their compounds, so one that has been made can seem unstable, most of all where that element is among its competing phases. In our tests, the formation energies of CoSb, Co₂P, Zr₂Co, HfCo₂, FeGe, FeSi and Cr₃Si lay about 0.1 to 0.2 eV per atom above measured ones, but those of Pt's alloys with Cr or Fe (CrPt₃, FePt, FePt₃ and Fe₃Pt) lay about as far below.", "r²SCAN can give a metal moments that are too large, or that the real one lacks, and can choose the wrong order."], "values": {"formation_energy_eV_per_atom": 0.004, "energy_above_hull_meV_per_atom": 4, "cohesive_energy_eV_per_atom": 6.52, "band_gap_eV": 0.0, "states_at_fermi_level_per_eV_per_atom": 0.8, "unenhanced_sommerfeld_coefficient_mJ_per_K2_per_mol_of_atoms": 1.89, "density_g_per_cm3": 19.51, "volume_Å3_per_atom": 13.52, "magnetic_order": "antiferromagnetic", "kind_of_order_is_decided_in_this_method": true, "net_moment_μB_per_formula_unit": 0.0, "formation_energy_with_spin_orbit_eV_per_atom": -0.003, "band_gap_with_spin_orbit_eV": 0.0, "states_at_fermi_level_with_spin_orbit_per_eV_per_atom": 0.81, "dimensions_of_bonding": 3, "is_polar": false, "nearest_neighbours_Å": {"Ir–Ir": 2.65, "Co–Ir": 2.66}, "neighbours": {"Co": "10 Ir (4 at 2.66 and 6 at 2.67 Å) and 2 Co at 2.69 Å [cuboctahedron]", "Ir1": "8 Ir (2 at 2.67, 4 at 2.68 and 2 at 2.69 Å) and 4 Co at 2.67 Å [cuboctahedron]", "Ir2": "9 Ir at 2.65 to 2.70 Å and 3 Co (2 at 2.66 and 1 at 2.67 Å) [cuboctahedron]"}, "lowest_mixture_of_other_formulas": [{"formula": "Ir", "share_of_atoms": 0.75}, {"formula": "Co", "share_of_atoms": 0.25}], "energy_above_that_mixture_meV_per_atom": 4}, "structure": {"cell": {"a": 8.836, "b": 2.693, "c": 4.62, "beta": 100.29}, "sites": [["Co", "2a", 0, 0, 0], ["Ir", "2d", 0, 0.5, 0.5], ["Ir", "4i", 0.2507, 0, 0.7532]], "relaxed_in": "r²SCAN", "before_relaxation": {"source": "a calculated one from the Alexandria database", "space_group": "C2/m", "cell": {"a": 8.902, "b": 2.706, "c": 4.645, "beta": 100.3}, "sites": [["Co", "2a", 0, 0, 0], ["Ir", "2d", 0, 0.5, 0.5], ["Ir", "4i", 0.2511, 0, 0.7547]]}}, "notes_on_the_results": {"notes": ["Another structure of this formula, one built by analogy with a form of NiIr₃, in space group I4/mmm, lies 1 meV per atom below the crystal, which counts as a tie, and has nearly the same volume."]}, "run_times": {"relaxation_and_ground_state": ["The learned potential PET-OMat, first guess at the structure, which DFT may not use (4 atoms): 10 s on 4 vCPUs (AMD EPYC).", "r²SCAN single point, 7 runs (4 atoms): from 9 s (160 k-points, spin-polarised) to 17 s (1,024 k-points, spin-polarised, light settings) on 4 vCPUs (AMD EPYC), summing to 1.7 min.", "r²SCAN single point, 12 runs (spin-polarised): from 8 s (8 atoms, 480 k-points, light settings) to 55 s (16 atoms, 1,080 k-points) on 16 vCPUs (AMD EPYC), summing to 5.6 min.", "r²SCAN relaxation, 7 runs (spin-polarised): from 12 s (4 atoms, 768 k-points, 5 steps) to 3.1 min (8 atoms, 2,160 k-points, 4 steps) on 16 vCPUs, summing to 7.0 min.", "r²SCAN single point with band energies (16 atoms, 1,080 k-points, bands at 248 k-points, spin-polarised): 1.8 min on 16 vCPUs (AMD EPYC).", "r²SCAN single point with density of states (16 atoms, 108 k-points, 864-point k-mesh for the density of states, spin-polarised): 40 s on 16 vCPUs (AMD EPYC).", "r²SCAN+SOC single point with density of states (16 atoms, 108 k-points, 864-point k-mesh for the density of states): 16 min on 16 vCPUs (AMD EPYC).", "Together these used 8.5 vCPU-hours."]}}